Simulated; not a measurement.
{"formula": "IrAsO4", "space_group": "I4_1md", "property": "band gap", "method": {"name": "HSE06, without phonons or spin–orbit coupling, but for the values that name the coupling", "program": "dft", "known_error": "We have no test on such crystals, and in our tests on nine compounds of Pd, Pt or Ir without moments, none an oxide, fluoride or chloride, HSE06 missed the measured gap by 0.3 eV on average, either way."}, "notes": ["In our tests on eight semiconductors of Ru or Ir, HSE06's gaps were 0.3 eV wider than measured on average, and r²SCAN's were the nearer in six.", "HSE06's band edges were sought on its k-mesh, at points where the ground state's bands lie at or near their edges, and where its own levels pointed to a narrower gap. So a place that symmetry doesn't fix is usually taken from those bands, and is only rough.", "The change that spin–orbit coupling makes to the gap is from HSE06 made self-consistent with it.", "Coordinates of k are in the reciprocal axes of the conventional cell."], "structure": {"cell": {"a": 6.388, "c": 6.035}, "sites": [["Ir", "4a", 0, 0, 0], ["As", "4a", 0, 0, 0.4902], ["O", "8b", 0, 0.1872, 0.2608], ["O", "8b", 0, 0.1906, 0.7271]], "relaxed_in": "r²SCAN", "starting_structure": "a calculated one from the Alexandria database"}, "values": {"band_gap_eV": 0.41, "gap_type": "indirect", "valence_top_at": "near k = (0, 0, 0.6)", "conduction_bottom_at": "near k = (0, 0, 0.13)", "least_direct_gap_eV": 0.61, "least_direct_gap_at": "near k = (0, 0, 0.25)", "band_gap_with_spin_orbit_eV": 0.46, "least_direct_gap_with_spin_orbit_eV": 0.62}, "ground_state": {"method": "r²SCAN", "program": "dft", "energy_above_hull_meV_per_atom": 100, "band_gap_eV": 0.0, "band_gap_with_spin_orbit_eV": 0.0, "magnetic_order": "none"}, "notes_on_the_results": {"notes": ["The remaining notes are on the crystal's structure and ground state.", "Spin–orbit coupling takes the ground state's density of states at the Fermi level from 0.28 to 0.18 per eV per atom."]}, "run_times": {"this_property": ["HSE06 single point with band energies, 4 runs (12 atoms, 5×5×5 k-mesh): from 26 s (bands at 3 k-points) to 31 s (bands at 10 k-points) on 16 vCPUs (AMD EPYC), summing to 1.9 min.", "HSE06 single point (12 atoms, 5×5×5 k-mesh): 17 s on 16 vCPUs (AMD EPYC).", "HSE06+SOC single point with band energies, 4 runs (12 atoms, 5×5×5 k-mesh): from 3.6 min (bands at 4 k-points) to 5.6 min (bands at 17 k-points) on 16 vCPUs (AMD EPYC), summing to 17 min.", "Together these used 5.0 vCPU-hours."]}}